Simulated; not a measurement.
{"formula": "LuPtBi", "space_group": "F-43m", "property": "relaxed structure and ground state", "method": {"name": "vdW-DF3-opt2", "program": "VASP 6.6.1", "in_general": "The crystal is relaxed with density functional theory in VASP, a plane-wave PAW code, using vdW-DF3-opt2, a nonlocal van der Waals functional, with spin. DFT starts from a learned potential's guess (PET-MAD or PET-OMat) where that lies near the starting structure, and from the starting structure too where the guess goes far. A few collinear magnetic orders are tried wherever a moment survives, and the relaxation keeps the starting symmetry unless such an order lowers it. All this is at 0 K, for perfectly ordered crystals, without zero-point energy, spin–orbit coupling or a Hubbard U. VASP gives the energies, forces and stresses, and our own optimiser moves the atoms and the cell, with the stress corrected for the finite cutoff."}, "values": {"volume_Å3_per_atom": 24.26, "density_g_per_cm3": 13.21, "formation_energy_eV_per_atom": -0.957, "band_gap_eV": 0.0, "magnetic_order": "none"}, "structure": {"cell": {"a": 6.627}, "sites": [["Lu", "4a", 0, 0, 0], ["Pt", "4c", 0.25, 0.25, 0.25], ["Bi", "4b", 0.5, 0.5, 0.5]], "relaxed_in": "vdW-DF3-opt2", "starting_structure": "a calculated one from the Materials Project", "before_relaxation": {"space_group": "F-43m", "cell": {"a": 6.612}, "sites": [["Lu", "4a", 0, 0, 0], ["Pt", "4c", 0.25, 0.25, 0.25], ["Bi", "4b", 0.5, 0.5, 0.5]]}}, "notes_on_the_results": {"notes": ["Relaxed LuPtBi: space group F-43m, 3 atoms in the primitive cell, 24.26 Å³ per atom, 13.21 g/cm³", "Neighbours: Lu has 4 Pt at 2.87 Å and 6 Bi at 3.31 Å. Pt has 4 Lu at 2.87 Å and 4 Bi at 2.87 Å. Bi has 4 Pt at 2.87 Å and 6 Lu at 3.31 Å.", "Formation energy: −0.957 eV per atom, from hcp Lu (space group P6_3/mmc), fcc Pt (space group Fm-3m) and rhombohedral Bi (space group R-3m).", "Magnetism: no moments. No lower state came from starting with parallel spins.", "Band gap (vdW-DF3-opt2): none, as the valence and conduction bands overlap, by at least 0.21 eV. The density of states at the Fermi level, averaged over about 0.1 eV, is 0.05 per eV per atom."]}, "run_times": {"this_calculation": ["VASP, vdW-DF3-opt2 single point, 3 runs (3 atoms, light settings): from 24 s (7×7×7 k-mesh) to 83 s (7×7×7 k-mesh, spin-polarised) on 16 vCPUs, summing to 2.3 min.", "The learned potential PET-OMat, finite-difference Hessian to precondition DFT's relaxation, 2 runs (3 atoms): 6 to 9 s each on 4 vCPUs (AMD EPYC).", "VASP, vdW-DF3-opt2 relaxation, 2 runs (3 atoms, 3 steps): 54 s (7×7×7 k-mesh) and 1.7 min (12×12×12 k-mesh) on 16 vCPUs (AMD EPYC).", "VASP, vdW-DF3-opt2 single point with band energies (3 atoms, 9×9×9 k-mesh, bands at 276 k-points): 68 s on 16 vCPUs (Intel Xeon).", "Together these used 98 vCPU-minutes."]}}